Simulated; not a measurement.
{"material": "amorphous Al₅₄Hf₄₆ oxynitride with 17% N", "nominal_atomic_percent": {"Al": 20.81, "Hf": 17.73, "N": 10.45, "O": 51.01}, "how_its_cells_were_made": "The learned potential PET-MAD-S 1.6 cooled 6 melts of about 97 atoms (starting temperature 3900 to 4400 K) at 86 to 97 K/ps, with its pressure corrected to DFT's, to 45% of their starting temperature, and then to 300 K in a few ps. VASP, in r²SCAN+rVV10 without spin, then relaxed each glass's atoms and volume at 0 K. Springs kept the hot anions from pairing. So fast a quench leaves more disorder than a real glass has, and the composition may really crystallise or unmix.", "cell": "Number 2 of 6. One cell's values scatter about the glass's.", "atoms_in_the_cell": {"Al": 21, "Hf": 18, "N": 11, "O": 51}, "structure": {"method": "A learned potential's quench, last relaxed in r²SCAN+rVV10 by our DFT code.", "cubic_cell_side_angstrom": 10.755, "positions_angstrom": {"Al": [[7.84, 9.41, 1.36], [3.09, 1.99, 6.58], [3.76, 2.81, 0.43], [10.3, 5.46, 0.31], [5.69, 7.53, 1.18], [9.14, 2.34, 6.82], [10.55, 9.5, 3.4], [5.5, 7.95, 4.23], [3.26, 8.4, 10.28], [7.93, 4.07, 4.09], [0.74, 7.23, 4.97], [9.09, 4.47, 8.71], [4.29, 0.29, 3.98], [6.42, 2.52, 10.14], [7.15, 0.33, 7.84], [8.21, 1.79, 1.8], [6.01, 2.25, 5.66], [7.17, 4.8, 0.54], [2.36, 0.27, 0.79], [1.93, 1.15, 3.55], [5.25, 10.56, 10.43]], "Hf": [[9.67, 5.61, 5.95], [9.49, 1.09, 9.67], [6.42, 5.56, 6.43], [10.32, 2.22, 4.36], [1.68, 3.77, 8.72], [2.69, 9.38, 5.69], [10.57, 8.96, 10.68], [2.84, 5.4, 6.15], [4.78, 5.51, 9.2], [5.14, 4.78, 3.18], [2.84, 8.89, 2.59], [8.32, 7.01, 3.07], [7.48, 10.3, 4.5], [2.22, 10.52, 8.63], [5.54, 8.5, 7.67], [0.52, 3.13, 1.47], [0.71, 7.15, 8.18], [9.99, 9.62, 6.81]], "N": [[9.32, 3.65, 5.43], [3.46, 10.24, 10.28], [7.14, 8.56, 3.77], [10.37, 7.6, 6.45], [6.21, 3.87, 4.8], [1.37, 8.66, 4.01], [3.17, 0.25, 2.47], [4.18, 9.19, 4.19], [1.21, 2.82, 3.33], [2.86, 0.79, 5.15], [9.78, 2.78, 8.51]], "O": [[0.57, 0.12, 9.84], [1.17, 9.98, 6.96], [3.49, 3.91, 9.82], [7.83, 5.93, 4.88], [9.57, 8.72, 2.12], [5.37, 6.82, 2.88], [7.22, 2.95, 0.9], [8.59, 2.56, 3.3], [7.54, 7.58, 1.24], [0.94, 5.49, 5.41], [6.31, 4.14, 9.58], [6.02, 10.09, 8.88], [0.75, 4.26, 10.46], [7.42, 5.05, 2.48], [0.09, 6.98, 10.54], [6.35, 6.71, 8.17], [2.26, 7.43, 6.32], [5.86, 0.93, 4.41], [1.78, 8.49, 9.37], [5.48, 7.34, 5.87], [1.38, 9.54, 1.22], [4.33, 3.61, 1.86], [9.74, 1.9, 0.86], [3.76, 9.57, 7.39], [6.89, 9.78, 6.51], [10.04, 6.73, 4.01], [10.27, 4.78, 1.89], [0.28, 0.43, 3.31], [8.71, 5.07, 10.35], [5.99, 9.42, 0.84], [10.22, 1.15, 6.04], [4.66, 4.97, 7.21], [3.74, 5.32, 4.41], [9.4, 9.75, 4.79], [2.36, 5.66, 8.32], [5.71, 5.92, 0.36], [2.15, 2.03, 0.56], [7.79, 0.18, 2.39], [10.55, 5.31, 8.06], [10.12, 8.64, 8.71], [2.22, 3.55, 6.66], [8.85, 10.06, 0.01], [7.46, 1.69, 6.58], [4.36, 7.57, 9.23], [4.79, 2.04, 6.83], [8.9, 0.02, 8.03], [8.11, 5.02, 7.36], [7.41, 1.39, 9.36], [2.35, 1.7, 8.24], [3.75, 7.8, 1.11], [5.02, 1.61, 10.67]]}}, "density": {"method": "The volume that VASP's r²SCAN+rVV10 gave after the learned potential's quench.", "known_error": "It was 4% from the measured density (root mean square) in 45 oxide glasses and dense films.", "g_per_cm3": 6.34}, "thermal_conductivity": {"method": "Calculated by the harmonic theory of Allen and Feldman, in r²SCAN+rVV10 without spin, by our plane-wave PAW DFT code. That relaxed the cell's atoms again at its volume, to 0.003 eV/Å, and found its force constants by perturbation theory, at 500 eV and Γ. They were interpolated to 4×4×4 wavevectors, with the long-ranged forces of the Born charges. A mode's diffusivity sums its couplings to the others by the heat flux, and we gave that sum's delta function a Gaussian's standard deviation of 1.3 meV, which is four spacings of the lower half of the modes. The modes have Bose–Einstein statistics, and the structure is frozen at every temperature. Anharmonicity, the long free paths of sound waves, any electrons' heat and a film's interfaces are left out.", "known_error": "It usually reads low, and it failed its check on films. For about 55 bulk oxide glasses at room temperature, it gave a median 0.8 of the measured value, and 0.65 to 1.1 for eight in ten. About a quarter of those were measured as diffusivities, which we multiplied by our own heat capacities. For 19 oxide and nitride films the median was 0.8 too, but that range was 0.5 to 1.6, and it predicted the changes between one laboratory's films no better than assuming none. In–Zn and In–Ga–Zn oxides read 0.45 to 0.75, and no oxide of Hf or Zr could be checked. Other temperatures are nearly unchecked, and the cold values can be much lower still, as Si₃N₄'s was at 100 K.", "at_300_k_w_per_m_k": 0.793, "along_x_y_and_z_at_300_k_w_per_m_k": [0.76, 0.834, 0.785], "by_temperature_w_per_m_k": {"100 K": 0.338, "150 K": 0.496, "200 K": 0.623, "250 K": 0.72, "300 K": 0.793, "400 K": 0.889, "500 K": 0.945, "600 K": 0.979}}, "dielectric_response": {"method": "Perturbation theory in r²SCAN+rVV10 by our DFT code, on a shifted 2×2×2 mesh, with the ions' part from the harmonic modes at Γ. One soft mode can dominate that part in a cell.", "known_error": "These weren't themselves checked against measurements. In 356 oxide cells both constants were a median 2% above those of a method in VASP, whose static constant erred by about 25% against measured oxides. That one was 1.6 to 1.8 times too high for five of nine films with much La or Zr, and only 0.4 to 0.6 of the four highest measured constants, those of Nb₂O₅, SrTa₂O₆, LaLuO₃ and a bismuth borate.", "electronic_dielectric_constant": 3.82, "static_dielectric_constant": 13.5, "mean_born_charges_e": {"Al": 2.8, "Hf": 4.66, "N": -2.6, "O": -2.24}}, "run_times": ["r²SCAN+rVV10 relaxation, perturbation theory with a field and Allen–Feldman sums in our DFT code (101 atoms): 594 s on 16 vCPUs (AMD EPYC)."]}